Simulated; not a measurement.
{"formula": "Ag2PSe4", "space_group": "Cmcm", "property": "phonon spectrum", "method": {"name": "harmonic phonons by finite displacements in r²SCAN", "program": "The DFT code for the forces and phonopy 4.13 for the interpolation, with our own scripts for the force constants and sums", "known_error": "In our tests on crystals that r²SCAN makes metals without moments, the entropy at 298 K was typically 2% from the measured one and at worst 13% too low (13 crystals), the highest optical frequency at Γ, without any longitudinal shift, typically 4% and at worst 14% (14), and the zone's boundary wasn't tested."}, "notes": ["The force constants are from frozen waves at 6 distinct wavevectors, on a superlattice that is at least 14 Å across. The softest waves were calculated again with more k-points.", "The electrons are smeared by 0.15 eV, which weakens any anomaly that comes from the Fermi surface.", "The sums over the modes are given whether or not the crystal survives to each temperature, and leave out anharmonicity, thermal expansion and the electrons' part.", "The k-points can move a metal's low modes far: in our tests a denser mesh raised one by half in one metal, and made a large imaginary one real in another.", "An instability that the Fermi surface causes between the calculated wavevectors could be missed, as could a weak one to a uniform strain.", "The Debye temperature is that of a Debye spectrum with the same mean frequency, and can lie far from the usual one, which rests on the sound waves.", "The dispersion's lines are in the reciprocal axes of the conventional cell, and run from Γ up to the wave that doubles the primitive cell. A point with * is interpolated, which is least sure for the lowest branches, and can make a real mode imaginary.", "Wavevectors q are in the reciprocal axes of the conventional cell. After ≡ comes the shortest equivalent one."], "caution": "Some of these results are doubtful; see the notes after them.", "structure": {"cell": {"a": 7.322, "b": 12.549, "c": 7.362}, "sites": [["Ag", "8g", 0.2069, 0.1707, 0.25], ["P", "4c", 0, 0.878, 0.25], ["Se", "8f", 0, 0.2517, 0.5301], ["Se", "8g", 0.2436, 0.4626, 0.25]], "relaxed_in": "r²SCAN", "starting_structure": "a calculated one from the Alexandria database"}, "values": {"has_imaginary_modes": null, "highest_frequency_cm-1": 458, "optical_frequencies_at_gamma_cm-1": [21, 25, 41, 43, 48, 52, 52, 54, 56, 64, 66, 68, 68, 71, 74, 92, 93, 95, 95, 99, 113, 122, 130, 132, 136, 155, 156, 163, 167, 174, 177, 221, 228, 320, 333, 381, 394, 432, 455], "frequencies_at_zone_boundary_cm-1": {"q = (1, 0, 0) ≡ (0, 1, 0)": [10, 18, 20, 29, 32, 37, 46, 46, 49, 52, 63, 64, 66, 70, 73, 73, 76, 82, 83, 92, 96, 106, 112, 113, 118, 126, 136, 137, 155, 157, 162, 164, 170, 172, 223, 224, 322, 338, 386, 388, 429, 458], "q = (0, 0, 1/2)": [19, 19, 26, 26, 37, 37, 48, 48, 50, 50, 56, 56, 64, 64, 70, 70, 72, 72, 89, 89, 92, 92, 112, 112, 129, 129, 135, 135, 158, 158, 164, 164, 165, 165, 222, 222, 325, 325, 393, 393, 455, 455], "q = (1/2, 1/2, 0)": [22, 28, 30, 35, 36, 36, 49, 52, 59, 63, 64, 64, 65, 66, 70, 70, 82, 83, 90, 93, 94, 100, 113, 114, 116, 121, 123, 127, 151, 152, 163, 166, 172, 173, 222, 225, 330, 331, 386, 391, 424, 455], "q = (1, 0, 1/2) ≡ (0, 1, 1/2)": [25, 25, 32, 32, 41, 41, 46, 46, 50, 50, 58, 58, 62, 62, 70, 70, 74, 74, 96, 96, 102, 102, 118, 118, 130, 130, 135, 135, 152, 152, 163, 163, 164, 164, 221, 221, 328, 328, 394, 394, 452, 452], "q = (1/2, 1/2, 1/2)": [30, 30, 37, 37, 39, 39, 45, 45, 50, 50, 54, 54, 64, 64, 74, 74, 78, 78, 87, 87, 107, 107, 110, 110, 118, 118, 128, 128, 152, 152, 162, 162, 168, 168, 221, 221, 327, 327, 395, 395, 450, 450]}, "dispersion_cm-1": {"(ζ, 0, 0)": {"ζ = 0": [0, 0, 0, 21, 25, 41, 43, 48, 52, 52, 54, 56, 64, 66, 68, 69, 71, 74, 92, 93, 95, 95, 99, 113, 122, 130, 132, 136, 155, 156, 163, 167, 174, 177, 221, 228, 320, 333, 381, 394, 432, 455], "ζ = 1/2*": [20, 29, 32, 35, 35, 44, 44, 53, 58, 59, 61, 66, 67, 68, 70, 71, 81, 82, 91, 93, 94, 99, 114, 115, 115, 120, 123, 127, 151, 152, 164, 166, 170, 174, 222, 225, 330, 331, 385, 391, 424, 455], "ζ = 1": [10, 18, 20, 29, 32, 37, 46, 46, 49, 52, 63, 64, 66, 70, 73, 73, 76, 82, 83, 92, 96, 106, 112, 113, 118, 126, 136, 137, 155, 157, 162, 164, 170, 172, 223, 224, 322, 338, 386, 388, 429, 458]}, "(0, ζ, 0)": {"ζ = 0": [0, 0, 0, 21, 25, 41, 43, 48, 52, 52, 54, 56, 64, 66, 68, 69, 71, 74, 92, 93, 95, 95, 99, 113, 122, 130, 132, 136, 155, 156, 163, 167, 174, 177, 221, 228, 320, 333, 381, 394, 432, 455], "ζ = 1/2*": [14, 14, 19, 29, 34, 39, 43, 43, 49, 50, 58, 61, 64, 67, 68, 69, 73, 80, 89, 93, 96, 102, 104, 112, 120, 130, 135, 137, 155, 156, 163, 165, 172, 175, 221, 227, 321, 335, 383, 392, 431, 457], "ζ = 1": [10, 18, 20, 29, 32, 37, 46, 46, 49, 52, 63, 64, 66, 70, 73, 73, 76, 82, 83, 92, 96, 106, 112, 113, 118, 126, 136, 137, 155, 157, 162, 164, 170, 172, 223, 224, 322, 338, 386, 388, 429, 458]}, "(0, 0, ζ)": {"ζ = 0": [0, 0, 0, 21, 25, 41, 43, 48, 52, 52, 54, 56, 64, 66, 68, 69, 71, 74, 92, 93, 95, 95, 99, 113, 122, 130, 132, 136, 155, 156, 163, 167, 174, 177, 221, 228, 320, 333, 381, 394, 432, 455], "ζ = 1/4*": [11, 12, 23, 25, 33, 40, 43, 45, 50, 50, 56, 58, 62, 66, 66, 69, 70, 79, 88, 92, 93, 94, 105, 112, 125, 131, 131, 137, 156, 157, 164, 166, 169, 172, 221, 226, 321, 330, 386, 395, 441, 458], "ζ = 1/2": [19, 19, 26, 26, 37, 37, 48, 48, 50, 50, 56, 56, 64, 64, 70, 70, 72, 72, 89, 89, 92, 92, 112, 112, 129, 129, 135, 135, 158, 158, 164, 164, 165, 165, 222, 222, 325, 325, 393, 393, 455, 455]}}, "density_of_states": {"bin_width_cm-1": 25, "percent_of_modes": [3, 16, 20, 11, 10, 6, 14, 0, 4, 1, 0, 0, 1, 4, 0, 5, 0, 2, 3]}, "mean_frequency_cm-1": 138, "mean_frequency_by_element_cm-1": {"Ag": 71, "P": 335, "Se": 122}, "debye_temperature_of_the_mean_frequency_K": 264, "widest_gap_cm-1": 92, "branch_groups": [{"branches": 28, "range_cm-1": [0, 137], "kinetic_energy_percent": {"Se": 57, "Ag": 40}}, {"branches": 6, "range_cm-1": [151, 177], "kinetic_energy_percent": {"Se": 85, "Ag": 12}}, {"branches": 2, "range_cm-1": [221, 228], "kinetic_energy_percent": {"Se": 98}}, {"branches": 2, "range_cm-1": [320, 338], "kinetic_energy_percent": {"P": 83, "Se": 17}}, {"branches": 2, "range_cm-1": [381, 395], "kinetic_energy_percent": {"P": 81, "Se": 18}}, {"branches": 2, "range_cm-1": [424, 458], "kinetic_energy_percent": {"P": 81, "Se": 19}}], "zero_point_energy_meV_per_atom": 25.6, "vibrational_free_energy_meV_per_atom": {"50 K": 24, "100 K": 16, "200 K": -13, "298 K": -53, "600 K": -219, "1000 K": -499}, "vibrational_entropy_J_per_K_mol_atoms": {"50 K": 9.6, "100 K": 20.4, "200 K": 34.5, "298 K": 43.7, "600 K": 60.6, "1000 K": 73.2}, "isochoric_heat_capacity_J_per_K_mol_atoms": {"50 K": 12.4, "100 K": 18.3, "200 K": 22.3, "298 K": 23.6, "600 K": 24.6, "1000 K": 24.8}, "isochoric_specific_heat_at_298_K_J_per_g_K": 0.293, "mean_on_site_force_constant_N_per_m": {"Ag": 40, "P": 233, "Se": 100}, "rms_displacement_along_one_axis_at_298_K_Å": null, "rms_displacement_along_one_axis_at_0_K_Å": null, "rms_displacement_by_axis_at_298_K_Å": null}, "ground_state": {"method": "r²SCAN", "program": "dft", "energy_above_hull_meV_per_atom": 102, "magnetic_order": "none"}, "notes_on_the_results": {"notes": ["The zone's boundary is listed only where a wave doubles the cell. The softest mode there has 55% of its kinetic energy on Ag and 44% on Se. Ag moves furthest.", "A mode at Γ or on the zone's boundary is too soft, beside the calculation's noise, to be sure of its frequency or that it's real, so the displacements are unsettled and may be far off, and the sums at 50 to 200 K are less sure than the rest."]}, "run_times": {"this_property": ["r²SCAN single point (14 atoms, 128 k-points): 56 s on 4 vCPUs (Intel Xeon).", "r²SCAN single point, 92 runs: from 18 s (14 atoms, 288 k-points) to 4.6 min (28 atoms, 144 k-points) on 16 vCPUs, summing to 2.7 h.", "phonopy, phonon spectrum and thermal properties from given force constants (14 atoms): 2 s on 4 vCPUs (AMD EPYC).", "phonopy, phonon density of states from given force constants (14 atoms): 1 s on 4 vCPUs (AMD EPYC).", "phonopy, phonon dispersion from given force constants (14 atoms): 1 s on 4 vCPUs (AMD EPYC).", "Together these used 44 vCPU-hours."]}}